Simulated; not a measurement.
{"formula": "La6NiAl2", "space_group": "P-62m", "property": "Bader charges", "method": {"name": "r²SCAN, with Bader's analysis of the density", "program": "our DFT code", "known_error": "In our tests on over 100 crystals, our DFT code's and VASP's mean charges of an element differed by 0.01 e in the median, and by about 0.3 e at most, in perchlorates, where our DFT code's match a calculation with all the electrons."}, "notes": ["Sites are numbered by element in the order of the structure's list, and are given only where an element's atoms differ by 0.05 e or more.", "A Bader charge is not an oxidation state: in a salt it's usually smaller, and in an alloy it also counts how the atoms share the space.", "Our own script averages the atoms' charges, and gives any maximum of the density on a bond between two like atoms of a non-metal or metalloid to those atoms.", "Electrons between the atoms, as in an electride, count as an atom's unless the density has a maximum there."], "values": {"mean_charges_e": {"La": 0.74, "Ni": -1.62, "Al": -1.43}, "charges_of_unlike_sites_e": {"La1": 0.79, "La2": 0.7}, "mean_basin_volumes_Å3": {"La": 28.7, "Ni": 24.2, "Al": 34.0}}, "structure": {"cell": {"a": 8.872, "c": 3.882}, "sites": [["La", "3f", 0.4078, 0, 0], ["La", "3g", 0.7622, 0, 0.5], ["Ni", "1a", 0, 0, 0], ["Al", "2d", "1/3", "2/3", 0.5]], "relaxed_in": "r²SCAN", "starting_structure": "a calculated one from the Alexandria database"}, "ground_state": {"method": "r²SCAN", "program": "our DFT code", "energy_above_hull_meV_per_atom": 56, "magnetic_order": "none"}, "run_times": {"this_property": ["Our DFT code, r²SCAN single point with Bader charges (9 atoms, 468 k-points): 39 s on 4 vCPUs (AMD EPYC)."]}}